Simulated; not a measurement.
{"formula": "Na7Co2O6", "space_group": "C2/c", "property": "relaxed structure and ground state", "method": {"name": "LAK", "program": "VASP 6.6.1", "in_general": "The crystal is relaxed with density functional theory in VASP, a plane-wave PAW code, using LAK, a meta-GGA functional, with spin. DFT starts from a learned potential's guess (PET-MAD or PET-OMat) where that lies near the starting structure, and from the starting structure too where the guess goes far. A few collinear magnetic orders are tried wherever a moment survives, and the relaxation keeps the starting symmetry unless such an order lowers it. All this is at 0 K, for perfectly ordered crystals, without zero-point energy, spin–orbit coupling, a Hubbard U or long-range dispersion forces. VASP gives the energies, forces and stresses, and our own optimiser moves the atoms and the cell, with the stress corrected for the finite cutoff.", "caveats": ["The ground state's runs didn't search the filling of the open d or f shell, so a state of lower energy, perhaps with a gap, may have been missed."]}, "structure": {"cell": {"a": 14.48, "b": 5.705, "c": 10.563, "beta": 105.25}, "sites": [["Na", "4e", 0, 0.0698, 0.25], ["Na", "8f", 0.0605, 0.3637, 0.654], ["Na", "8f", 0.1667, 0.4031, 0.4049], ["Na", "8f", 0.2256, 0.0331, 0.8054], ["Co", "8f", 0.1248, 0.1143, 0.0389], ["O", "8f", 0.0959, 0.2309, 0.8743], ["O", "8f", 0.1208, 0.2702, 0.1895], ["O", "8f", 0.1753, 0.1769, 0.5847]], "relaxed_in": "LAK", "starting_structure": "a measured one from the Crystallography Open Database", "before_relaxation": {"space_group": "C2/c", "cell": {"a": 14.603, "b": 5.813, "c": 10.586, "beta": 104.97}, "sites": [["Na", "4e", 0, 0.0718, 0.25], ["Na", "8f", 0.0603, 0.3633, 0.6507], ["Na", "8f", 0.167, 0.4054, 0.4053], ["Na", "8f", 0.2239, 0.0334, 0.806], ["Co", "8f", 0.1238, 0.1159, 0.039], ["O", "8f", 0.0958, 0.2322, 0.8764], ["O", "8f", 0.1205, 0.2742, 0.1872], ["O", "8f", 0.1733, 0.1696, 0.5803]]}}, "values": {"volume_Å3_per_atom": 14.03, "density_g_per_cm3": 2.96, "formation_energy_eV_per_atom": -1.548, "band_gap_eV": 0.0, "magnetic_order": "antiferromagnetic", "net_spin_moment_μB_per_formula_unit": 0.0, "largest_atomic_spin_moment_μB": 2.6}, "measured": ["Measured at an unlisted temperature: a = 14.603 Å, b = 5.813 Å, c = 10.586 Å and β = 104.97° (Sofin et al., Solid State Sciences 6, 1163, 2004; COD 1534980). The relaxed volume is 3.0% smaller. In the measured cell, the relaxed fractional coordinates put every atom within 0.07 Å of its measured place."], "notes_on_the_results": {"notes": ["Relaxed Na₇Co₂O₆: space group C2/c, 30 atoms in the primitive cell, 14.03 Å³ per atom, 2.96 g/cm³", "Neighbours: Na1 has 4 O (2 at 2.32 and 2 at 2.37 Å) [NaO₄, with angles of 87, 98, 121 and 125°]. Na2 and Na3 have 4 O at 2.25 to 2.37 Å [NaO₄, with angles of 89 to 130°]. Na4 has 5 O at 2.40 to 2.58 Å [distorted NaO₅ square pyramid]. Co has 3 O (1 at 1.80, 1 at 1.83 and 1 at 1.84 Å) [CoO₃ trigonal plane]. O1, O2 and O3 have 1 Co at 1.80 to 1.84 Å and 5 Na at 2.25 to 2.58 Å. The shortest Na–Na distance is 2.89 Å, Na–Co 2.93 Å and Co–Co 3.72 Å.", "Formation energy: −1.548 eV per atom, from bcc Na (space group Im-3m), ferromagnetic fcc Co (space group Fm-3m; LAK puts this form 66 meV per atom lower than hcp Co) and O₂ molecules.", "Magnetism: antiferromagnetic, with no net moment. Spins are opposed in all of the Co–Co pairs at 3.72 Å and in all at 4.22 Å. The spins form alternating (010) layers, 1.3 to 1.5 Å apart. The moments within atomic spheres, whose radii are about 0.4 of each atom's shortest bond and so grow with it, are Co ±2.60, O1 ±0.25, O2 ±0.25, O3 ±0.26 μB.", "This is the lowest state found from ten collinear starts. On the structure relaxed from parallel spins, rougher runs with fewer k-points give the states these energies in meV per Co, by the share of Co–Co pairs that are opposed: this order (all at 3.72 Å, all at 4.22 Å and all at 5.44 Å), −21; all at 3.72 Å, none at 4.22 Å and none at 5.44 Å, −13.5; all at 3.72 Å, all at 4.22 Å and none at 5.44 Å, −10.2; all at 3.72 Å, none at 4.22 Å and all at 5.44 Å, −5.6; parallel, 0. With the full k-points, and relaxed only where that promised a gain, this state lies 21 meV per Co below parallel spins. Relaxing this order promised next to no gain, so its structure is the one to which the parallel start relaxed. The list leaves out further states, from −4.5 up.", "Band gap (LAK): none, or under 0.05 eV. Its Fermi level lies less than 0.1 eV above a gap of about 1.4 eV, with 2 electrons between them for every 30 atoms, and less than 0.1 eV below a gap of about 1.0 eV, with 2 holes between them for every 30 atoms. The density of states at the Fermi level, averaged over about 0.1 eV, is 0.64 per eV per atom."]}, "run_times": {"this_calculation": ["The learned potential PET-OMat, first guess at the structure, which DFT may not use (30 atoms): 11 s on 4 vCPUs (AMD EPYC).", "VASP, LAK single point, 13 runs: from 5.1 min (30 atoms, 60 k-points, light settings) to 39 min (30 atoms, 120 k-points, spin-polarised) on 16 vCPUs, summing to 4.9 h.", "The learned potential PET-OMat, finite-difference Hessian to precondition DFT's relaxation (30 atoms): 10 s on 4 vCPUs (Intel Xeon).", "VASP, LAK relaxation (30 atoms, 50 k-points, spin-polarised, 7 steps): 52 min on 32 vCPUs (Intel Xeon).", "VASP, LAK single point with band energies (30 atoms, 120 k-points, bands at 87 k-points, spin-polarised): 45 min on 32 vCPUs (AMD EPYC).", "Together these used 130 vCPU-hours."]}}